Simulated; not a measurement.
{"formula": "ZnSe", "space_group": "R3m", "property": "electronic permittivity and Born charges", "method": {"name": "HSE06 perturbation theory, with the ions held, on the structure from r²SCAN", "program": "dft", "known_error": "In our tests of HSE06 on 19 crystals without moments, the electronic permittivity was typically 2% from the measured one, and at worst 35% too low."}, "notes": ["The indices and the reflectance, at normal incidence, hold well below the gap and above the vibrations, and the polarisability is by Clausius and Mossotti's relation. A single permittivity is a mean over directions, and the single index and the reflectance follow from the mean electronic permittivity. The principal indices are listed lowest first, and the birefringence is their spread.", "Tensors have x along a and y in the plane of a and b, and a Born tensor is that of the atom at its site's listed position, with a row for each direction of the field. An element's sites are numbered in the structure's order.", "The structure's stability wasn't tested in HSE06.", "The remaining notes are on the crystal's structure and ground state.", "The gap in r²SCAN is typically 20 to 30% too narrow, by our tests."], "caution": "Some of these results are doubtful; see the notes after them.", "structure": {"cell": {"a": 4.002, "c": 29.531}, "sites": [["Zn", "3a", 0, 0, 0], ["Zn", "3a", 0, 0, 0.2224], ["Zn", "3a", 0, 0, 0.4446], ["Se", "3a", 0, 0, 0.0833], ["Se", "3a", 0, 0, 0.3054], ["Se", "3a", 0, 0, 0.5279]], "relaxed_in": "r²SCAN", "starting_structure": "a calculated one from the Alexandria database"}, "values": {"electronic_permittivity": 5.99, "refractive_index": 2.45, "principal_refractive_indices": [2.442, 2.442, 2.456], "birefringence": 0.014, "reflectance_below_the_gap": 0.176, "electronic_polarisability_Å3_per_formula_unit": 6.78, "electronic_permittivity_tensor": [[5.96, 0, 0], [0, 5.96, 0], [0, 0, 6.03]], "born_charges_e": [{"site": "Zn1", "mean": 2.05, "tensor": [[2.04, 0, 0], [0, 2.04, 0], [0, 0, 2.07]]}, {"site": "Zn2", "mean": 2.04, "tensor": [[2.01, 0, 0], [0, 2.01, 0], [0, 0, 2.09]]}, {"site": "Zn3", "mean": 2.03, "tensor": [[1.99, 0, 0], [0, 1.99, 0], [0, 0, 2.09]]}, {"site": "Se1", "mean": -2.04, "tensor": [[-2.0, 0, 0], [0, -2.0, 0], [0, 0, -2.11]]}, {"site": "Se2", "mean": -2.04, "tensor": [[-2.02, 0, 0], [0, -2.02, 0], [0, 0, -2.07]]}, {"site": "Se3", "mean": -2.04, "tensor": [[-2.01, 0, 0], [0, -2.01, 0], [0, 0, -2.08]]}]}, "measured": ["Measured on ZnSe (F-43m): electronic permittivity 6.", "Measured on ZnSe (cubic, F-43m): electronic permittivity 5.9.", "Measured on ZnSe (F-43m): electronic permittivity 5.9.", "Measured on ZnSe (phase not stated): refractive index 2.66 (single crystal, at 550 nm, cubic).", "Measured on ZnSe (zincblende, F-43m): refractive index 2.43 (at 1400 nm, 300 K).", "Measured on ZnSe (F-43m): refractive index 2.41 (infrared)."], "ground_state": {"method": "r²SCAN", "program": "dft", "energy_above_hull_meV_per_atom": 0, "magnetic_order": "none"}, "notes_on_the_results": {"notes": ["Those differ slightly, which adds to the error of any difference between the runs, and can by itself fail a check.", "The field's k-mesh was a little too coarse. So HSE06's response is corrected by two thirds of the change that r²SCAN shows from that mesh to a converged one, since HSE06's electronic permittivity changed by about that share in our tests. Uncorrected, the mean electronic permittivity is 5.84."]}, "run_times": {"this_property": ["HSE06 single point (6 atoms, 49 k-points): 11 s on 16 vCPUs (AMD EPYC).", "HSE06 DFPT permittivity and Born charges with their ground state (6 atoms, 49 k-points): 8.1 min on 16 vCPUs (AMD EPYC).", "r²SCAN DFPT permittivity and Born charges with their ground state (6 atoms, 49 k-points): 86 s on 4 vCPUs (AMD EPYC).", "r²SCAN DFPT permittivity and Born charges with their ground state (6 atoms, 121 k-points, 392-point k-mesh for the density and further k-points of its own for the field's response): 71 s on 4 vCPUs (AMD EPYC).", "Together these used 2.4 vCPU-hours."]}}